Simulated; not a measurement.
{"formula": "Zr2Cr4Ge3C3", "space_group": "C2/c", "property": "relaxed structure and formation energy", "method": {"name": "r²SCAN", "program": "dft", "known_error": "On magnetic metals in our tests, it missed measured formation enthalpies by 0.08 eV per atom and volumes by 2% on average. Its competing phases and elements may have used any of our builds. Put on one zero, their energies agreed within 0.13 meV per atom in nine of ten, but about one magnetic run in fifty ended in another state."}, "notes": ["A learned potential took the relaxation's first steps, and DFT finished it. No distortion of lower symmetry was looked for, except any that an order of spins or orbitals brings, so the crystal may be unstable against one.", "The hull is built from a list of measured and predicted phases of these elements, in the same method. Most of those were relaxed by a learned potential and then loosely by DFT, which in a few left the potential's cell as it was.", "In our tests the cohesive energies of 22 transition metals missed by 0.4 eV per atom on average, and a compound carries its elements' errors in proportion.", "The states at the Fermi level are averaged over about 0.1 eV.", "A label such as Cr1 counts that element's sites, in the structure's order.", "Our list of phases has no other structure of this formula, so none was compared.", "r²SCAN puts the magnetic metals Cr, Fe and Co too low in energy beside many of their compounds, so one that has been made can seem unstable, most of all where that element is among its competing phases. In our tests, the formation energies of CoSb, Co₂P, Zr₂Co, HfCo₂, FeGe, FeSi and Cr₃Si lay about 0.1 to 0.2 eV per atom above measured ones, but those of Pt's alloys with Cr or Fe (CrPt₃, FePt, FePt₃ and Fe₃Pt) lay about as far below.", "r²SCAN can give a metal moments that are too large, or that the real one lacks, and can choose the wrong order."], "values": {"formation_energy_eV_per_atom": -0.342, "energy_above_hull_meV_per_atom": 10, "cohesive_energy_eV_per_atom": 5.33, "band_gap_eV": 0.0, "states_at_fermi_level_per_eV_per_atom": 0.46, "unenhanced_sommerfeld_coefficient_mJ_per_K2_per_mol_of_atoms": 1.09, "density_g_per_cm3": 6.91, "volume_Å3_per_atom": 12.9, "magnetic_order": "antiferromagnetic", "kind_of_order_is_decided_in_this_method": true, "net_moment_μB_per_formula_unit": 0.0, "dimensions_of_bonding": 3, "is_polar": false, "nearest_neighbours_Å": {"Cr–C": 2.02, "Zr–C": 2.26, "Cr–Ge": 2.65}, "neighbours": {"Zr": "3 C (1 at 2.26, 1 at 2.27 and 1 at 2.28 Å), 3 Ge (1 at 2.83 and 2 at 2.86 Å), 8 Cr (2 at 2.97, 2 at 3.06 and 4 at 3.12 Å) and 2 Zr at 3.25 and 3.54 Å", "Cr1 and Cr2": "3 C at 2.02 to 2.04 Å, 3 Ge at 2.65 to 2.67 Å, 5 Cr at 2.71 to 3.10 Å and 4 Zr at 2.97 to 3.12 Å", "Ge1 and Ge2": "4 Cr at 2.65 to 2.67 Å, 4 Ge at 2.77 Å and 2 Zr at 2.83 to 2.86 Å", "C1 and C2": "4 Cr at 2.02 to 2.04 Å and 2 Zr at 2.26 to 2.28 Å [CCr₄Zr₂ octahedron, angles 84 to 99°]"}, "lowest_mixture_of_other_formulas": [{"formula": "Cr3GeC", "space_group": "Cmcm", "share_of_atoms": 0.556, "formation_energy_eV_per_atom": -0.04, "structure_is_from": "the Materials Project"}, {"formula": "ZrC", "space_group": "Fm-3m", "share_of_atoms": 0.278, "formation_energy_eV_per_atom": -1.003, "structure_is_from": "the Materials Project"}, {"formula": "ZrGe2", "space_group": "Cmcm", "share_of_atoms": 0.083, "formation_energy_eV_per_atom": -0.625, "structure_is_from": "the Materials Project"}, {"formula": "Ge", "share_of_atoms": 0.083}], "energy_above_that_mixture_meV_per_atom": 10}, "structure": {"cell": {"a": 9.239, "b": 5.328, "c": 12.946, "beta": 103.74}, "sites": [["Zr", "8f", 0.045, 0.0812, 0.8908], ["Cr", "8f", 0.1102, 0.4124, 0.0807], ["Cr", "8f", 0.2252, 0.4188, 0.4193], ["Ge", "4e", 0, 0.4964, 0.25], ["Ge", "8f", 0.2098, 0.1252, 0.25], ["C", "4c", 0.25, 0.25, 0], ["C", "8f", 0.0864, 0.2588, 0.5]], "relaxed_in": "r²SCAN", "before_relaxation": {"source": "a calculated one from the Open Quantum Materials Database", "space_group": "C2/c", "cell": {"a": 9.166, "b": 5.3, "c": 12.846, "beta": 103.27}, "sites": [["Zr", "8f", 0.0457, 0.0817, 0.889], ["Cr", "8f", 0.1068, 0.41, 0.0769], ["Cr", "8f", 0.229, 0.4196, 0.4233], ["Ge", "4e", 0, 0.4865, 0.25], ["Ge", "8f", 0.2145, 0.1303, 0.2487], ["C", "4c", 0.25, 0.25, 0], ["C", "8f", 0.0874, 0.2613, 0.5002]]}}, "notes_on_the_results": {"notes": ["Through its 3 C, Zr shares edges with 1 Zr and 2 Cr, and corners with 1 Zr (Zr–C–Zr 180°) and 8 Cr. Through its 3 C, each Cr shares edges with 1 Zr and 2 Cr, and corners with 4 Zr and 5 Cr (Cr–C–Cr 96 to 180°). That count leaves out Ge.", "The formation energy is relative to ω-Zr (lower in r²SCAN than its usual form), antiferromagnetic bcc Cr, diamond Ge and graphite."]}, "run_times": {"relaxation_and_ground_state": ["The learned potential PET-OMat, first guess at the structure, which DFT may not use (24 atoms): 7 s on 4 vCPUs (AMD EPYC).", "r²SCAN single point, 63 runs: from 11 s (24 atoms, 120 k-points, light settings) to 3.5 min (24 atoms, 120 k-points, spin-polarised, light settings) on 16 vCPUs, summing to 57 min.", "r²SCAN relaxation, 5 runs (24 atoms): from 28 s (120 k-points, 7 steps) to 5.5 min (120 k-points, spin-polarised, 21 steps) on 16 vCPUs (AMD EPYC), summing to 9.8 min.", "r²SCAN single point with band energies (24 atoms, 288 k-points, bands at 234 k-points, spin-polarised): 99 s on 16 vCPUs (AMD EPYC).", "Together these used 18 vCPU-hours."]}}